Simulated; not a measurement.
{"fragment": "CH2CH2OH", "formula": "C2H5O", "covered_by": "(Cp)*, 3 in the cell, or 1.9 a nm²", "abbreviations": {"Cp": "cyclopentadienyl, C5H5"}, "face": "Ru(0001)", "about": "Part of a network of reactions for the thermal atomic layer deposition of Ru on itself. The slab was cut from the crystal at rev-vdW-DF2's lattice (a = 2.711, c = 4.276 Å), and is 6.4 Å thick, with its lowest 50% of atoms held. In rev-vdW-DF2's tests of this slab with Cl, CO and an adatom, a finer k-mesh than the energies' moved an energy of adsorption by up to 0.01 eV (0.5%), a wider cell (where the site was the same) by 0.01 eV (0.6%), and more held layers by 0.07 eV (3.3%), where the percentages are of those energies' mean size.", "method": "Plane-wave PAW DFT in our DFT code. rev-vdW-DF2 made the structures and vibrations, from starts that learned potentials proposed, and r²SCAN+rVV10, optB88-vdW and RPBE are single points on those structures. optB88-vdW is close kin to rev-vdW-DF2, so their agreement shows little. RPBE has no dispersion, so it binds large fragments too weakly, to the slab and to each other. A star marks what is adsorbed. Energies are electronic, with no zero-point energy unless they say so. PET-MAD ran with D3 dispersion. The slab is Ru100, with its lowest 50 atoms held, in a cell of 1.59 nm² by 22.5 Å, with a dipole correction. Its k-mesh is 2×2 shifted for structures and 3×3 shifted for energies, which are extrapolated from a Gaussian smearing of 0.2 eV. Each energy had a search for lower electronic states. rev-vdW-DF2's also tested for a magnet, and the other methods have spin only where it found one. In a bond or a structure the slab's atoms are marked (s) and the layer's (l), and z is from the slab's highest atom under the layer alone. Atoms count as bonded within 1.22 times the sum of their covalent radii plus 0.1 Å, and hollows of different stacking aren't told apart. Wavenumbers are with the slab held still, so by the reduced mass the stretch of a bond to one of its atoms is too low, by up to about half where that atom is much the lighter. The layer is held still too, so the stretch of a heavy atom's bond to one of its light atoms can be several times too low. The layer's copies are spectators, and whatever the equation names is added to them. Every structure has that same count, which stay whole on the slab but are arranged anew, and its energy is taken against the layer alone, as its own search arranged it, which needn't be the lowest way. What is added can squeeze the spectators into the rest of a small cell, which can cost more than on a wide face at this coverage. Only a metal atom that is added, bare or in a complex, may bond to spectators, and not if one of its ligands is their like. Any other bond to one counts as another species, and so as another step. Whether such a layer would form, or last at a process's temperature, isn't tested here.", "the_layer_alone_in_rev-vdW-DF2": {"copies_by_their_bonds": {"C to 1 Ru (×5)": 3}}, "known_errors": ["Against 9 binding energies of H, O and small molecules on Ru, Rh and Ir, derived from measurements, the mean absolute error was 0.33 eV (29% of the mean size) in rev-vdW-DF2, 0.49 (43%) in r²SCAN+rVV10, 0.33 (29%) in optB88-vdW and 0.29 (25%) in RPBE. In rev-vdW-DF2, all of them were too strong. RPBE's error is mostly that of NH₃ and two alkanes, which it binds too weakly or not at all. In rev-vdW-DF2, 7 differences between them of over 0.2 eV (0.61 on average) were 25% off, and 100% had the right sign. So rev-vdW-DF2 missed our pass mark (0.2 eV and 25%, with differences under 50% off and 85% right in sign). Trends between faces are barely tested. No measured case had a halogen, a precursor or a large ligand, or was on Mo or a compound.", "That check is of clean faces. Among spectators only two values were checked, water's binding among O on Ru and CO's barrier to burning among O on Rh (with 0.44 of a layer, against the measured 0.5), and the mean absolute error was 0.18 eV (20% of the mean size) in rev-vdW-DF2, 0.33 (37%) in r²SCAN+rVV10, 0.18 (21%) in optB88-vdW and 0.27 (30%) in RPBE. These are too few for a pass.", "A lower arrangement may exist. A fragment that is no step's reactant has seldom had such a start.", "Of 161 random states and tops on covered faces, a search twice as long from another seed found one lower by over 0.1 eV for 29 (18%), by 1.12 eV at most, and only a higher one for 25. It found one for 1 of the 2 that had none.", "In 14 random cases with no spin in the narrower cells, VASP's r²SCAN+rVV10 gave the saddles' heights over their two ends within 0.008 eV of this program's on average (1.0% of their mean size), and 0.04 eV at worst."], "search": "The learned potential PET-MAD relaxed 73 starts, and then 32 changes to the lowest. Some were set aside, as it bonded to a spectator (9 starts); it broke up (4 starts); a spectator broke up (3 starts). Another learned potential relaxed the lowest again. DFT relaxed 4 of the proposed structures.", "reaction": "2 CH4(g) + H2O(g) → CH2CH2OH* + 2.5 H2(g)", "its_energy_eV": {"covered": {"rev-vdW-DF2": 1.36, "r²SCAN+rVV10": 1.34, "optB88-vdW": 1.36, "RPBE": 2.83, "range": "1.49 eV, 87% of their mean size (0.02 eV without RPBE)", "signs": "agree"}, "clean": {"rev-vdW-DF2": 1.19, "r²SCAN+rVV10": 1.17, "optB88-vdW": 1.22, "RPBE": 2.5}}, "rise_from_the_clean_face_eV": {"rev-vdW-DF2": 0.16, "r²SCAN+rVV10": 0.17, "optB88-vdW": 0.14, "RPBE": 0.33, "range": "0.19 eV, 95% of their mean size (0.03 eV without RPBE)", "signs": "agree"}, "in_rev-vdW-DF2": {"bonded": "C to 2 Ru; H to 1 Ru; O to 1 Ru", "bonded_on_the_clean_face": "C to 2 Ru; H to 1 Ru; O to 1 Ru", "bonds_to_the_slab_Å": {"C1–Ru(s)": [2.17, 2.5], "H3–Ru(s)": [2.01], "O7–Ru(s)": [2.25]}, "own_bonds_Å": {"C1–H2": 1.1, "C1–H3": 1.15, "C1–C4": 1.52, "C4–H5": 1.11, "C4–H6": 1.1, "C4–O7": 1.46, "O7–H8": 0.98}, "bader_charge_e": -0.32, "bader_charges_e": {"C1": -0.23, "H2": 0.01, "H3": -0.05, "C4": 0.44, "H5": 0.01, "H6": 0.01, "O7": -1.06, "H8": 0.55}, "work_function_eV": {"the_layer_alone": 3.97, "with_it": 3.69}, "wavenumbers_cm-1": "107 127 139 212 254 366 426 482 621 859 921 977 1058 1137 1209 1240 1336 1364 1430 2405 2887 2919 2960 3446", "to_the_nearest_spectators_Å": ["H6–H(l) 2.23", "H2–H(l) 2.31", "O7–H(l) 2.61"], "structure_Å": "C1 0.00 0.00 1.85; H2 0.63 0.75 2.36; H3 0.68 -0.93 1.87; C4 -1.18 -0.32 2.75; H5 -0.86 -0.69 3.74; H6 -1.80 0.58 2.90; O7 -2.00 -1.37 2.16; H8 -2.95 -1.13 2.24; Ru(s) 0.74 -1.39 -0.08; Ru(s) -0.56 0.89 -0.05; Ru(s) -1.98 -1.41 -0.09; H(l) -2.01 2.78 2.57; H(l) 2.93 0.58 2.32; H(l) -0.15 -3.17 2.55"}, "notes": ["Some of the clean face's values are from a cell of another width."], "run_times": ["a search for a fragment's layers with the learned potential PET-MAD (180 atoms): 3,117 s on 16 vCPUs (AMD EPYC).", "anneals by molecular dynamics, and relaxations with a learned potential, and not DFT (130 atoms): 112 s on one shared H100.", "relaxations with a learned potential, and not DFT, 2 runs (130 to 138 atoms): 1 s each on one shared H100.", "rev-vdW-DF2 relaxation of a slab in our DFT code, 8 runs (130 to 138 atoms): 353 to 1,355 s each on 16 vCPUs (AMD EPYC, Intel Xeon).", "rev-vdW-DF2 single point on a slab in our DFT code, with a search for lower electronic states, 4 runs (130 to 138 atoms): 76 to 1,833 s each on 16 vCPUs (AMD EPYC, Intel Xeon).", "a search for a fragment's poses with the learned potential PET-MAD (108 atoms): 520 s on 16 vCPUs (Intel Xeon).", "a search for a fragment's poses among spectators with the learned potential PET-MAD (138 atoms): 739 s on 16 vCPUs (Intel Xeon).", "r²SCAN+rVV10 single point on a slab in our DFT code, with a search for lower electronic states, 2 runs (130 to 138 atoms): 392 to 433 s each on 16 vCPUs (AMD EPYC, Intel Xeon).", "optB88-vdW single point on a slab in our DFT code, with a search for lower electronic states, 2 runs (130 to 138 atoms): 132 to 169 s each on 16 vCPUs (AMD EPYC, Intel Xeon).", "RPBE single point on a slab in our DFT code, with a search for lower electronic states, 2 runs (130 to 138 atoms): 85 to 126 s each on 16 vCPUs (AMD EPYC).", "rev-vdW-DF2 force constants of an adsorbate by finite differences in our DFT code, 2 runs (138 atoms): 1,131 to 3,128 s each on 16 vCPUs (Intel Xeon)."]}